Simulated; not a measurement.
{"formula": "Ti4InN", "space_group": "Cmcm", "property": "pair of antisites", "of": {"defect": "In and Ti on each other's sites", "charge": 0}, "method": {"name": "r²SCAN supercell, relaxed in a fixed cell", "program": "dft", "known_error": "It wasn't checked against measurement; in our tests larger cells changed it by up to 0.52 eV, and may change it by more where the two atoms aren't neighbours or leave their sites."}, "notes": ["Two nearby atoms of unlike elements, from among In and Ti, were exchanged in a ferrimagnetic supercell of 48 atoms that repeats every 9.5 Å, and all atoms were relaxed in the fixed cell.", "An element's sites are numbered in the order in which the structure lists them."], "caution": "The crystal's structure or ground state is in some doubt; see the notes after the results.", "values": {"energy_to_exchange_two_nearby_atoms_eV": 2.13}, "structure": {"cell": {"a": 4.417, "b": 14.23, "c": 5.828}, "sites": [["Ti", "4a", 0, 0, 0], ["Ti", "4c", 0, 0.395, 0.25], ["Ti", "8f", 0, 0.2013, 0.5042], ["In", "4c", 0, 0.608, 0.25], ["N", "4c", 0, 0.8997, 0.25]], "relaxed_in": "r²SCAN", "starting_structure": "a calculated one from the Alexandria database"}, "ground_state": {"method": "r²SCAN", "program": "dft", "energy_above_hull_meV_per_atom": 66, "magnetic_order": "ferrimagnetic", "kind_of_order_is_decided_in_this_method": false}, "notes_on_the_results": {"notes": ["The cheapest pair is In–Ti3 (2.97 Å), whose exchange takes 2.13 eV.", "The mean distance to the atoms that were nearest to each site goes from 3.01 to 2.96 Å with Ti on In's site (12 Ti and 1 In, which end at 2.82 to 3.10 Å) and from 2.03 to 2.38 Å with In on Ti3's site (1 N).", "It changes the crystal's net moment by −2.00 μB.", "A learned potential (PET-OMat) gave DFT its first guesses, and found no other low minimum by pushing the atoms around this pair, leaving aside any in which it goes back. Also relaxed: In–Ti3 (3.07 Å), 0.02 eV higher; In–Ti2 (2.91 Å), 0.33 eV higher; In–Ti2 (3.03 Å), 0.35 eV higher. Part of that comparison is only on the relaxation's coarser k-points. A further pair was relaxed only with that potential, which puts In–Ti1 (3.06 Å) higher, though it can misrank them.", "The remaining notes are on the crystal's structure and ground state.", "DFT often gives a metal weak moments that the real one lacks, so this one's may not be real."]}, "run_times": {"this_property": ["The learned potential PET-OMat, relaxations of a supercell with an antisite pair (48 atoms, 5 defect positions): 24 s on 16 vCPUs (AMD EPYC).", "r²SCAN relaxation in a fixed cell, 5 runs (48 atoms, 24 k-points, spin-polarised): from 2.5 min to 4.7 min (both of those: 6 steps) on 16 vCPUs (Intel Xeon), summing to 20 min.", "r²SCAN single point, 11 runs (spin-polarised): from 77 s (12 atoms, 864 k-points) to 28 min (48 atoms, 6×6×6 k-mesh) on 16 vCPUs (Intel Xeon), summing to 75 min.", "r²SCAN single point (12 atoms, 96 k-points, spin-polarised): 38 s on 4 vCPUs (Intel Xeon).", "Together these used 26 vCPU-hours.", "Its runs, timed or not, include those on the perfect crystal."]}}